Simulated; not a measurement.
{"formula": "V2NiRh5", "space_group": "I4/mmm", "property": "vacancy", "of": {"defect": "V vacancy", "charge": 0}, "method": {"name": "r²SCAN supercell, relaxed in a fixed cell", "program": "dft", "known_error": "In 25 pure metals the vacancy's energy was 0.3 eV from the measured one on average and up to 1.1 eV off; no alloy or metallic compound was checked, and of magnetic compounds only two oxides, whose O vacancies were 0.3 and 0.9 eV too high."}, "notes": ["It is in a ferromagnetic supercell of 64 atoms that repeats every 10.5 Å.", "In the compound the chemical potential of V is at most its element's, and wherever it is lower, the vacancy costs less by as much.", "The remaining notes are on the crystal's structure and ground state.", "r²SCAN can give a metal moments that are too large, or that the real one lacks, and can choose the wrong order."], "values": {"formation_energy_with_its_atom_put_in_its_element_eV": 2.92, "the_same_with_no_atom_moved_eV": 2.96, "element_as": "bcc V (space group Im-3m)", "change_of_net_moment_muB": -1.2}, "structure": {"cell": {"a": 5.338, "c": 7.356}, "sites": [["V", "4c", 0, 0.5, 0], ["Ni", "2a", 0, 0, 0], ["Rh", "2b", 0, 0, 0.5], ["Rh", "8f", 0.25, 0.25, 0.25]], "relaxed_in": "r²SCAN", "starting_structure": "a calculated one from the Alexandria database"}, "ground_state": {"method": "r²SCAN", "program": "dft", "energy_above_hull_meV_per_atom": 26, "magnetic_order": "ferromagnetic"}, "notes_on_the_results": {"notes": ["Relaxing moves the nearest atoms: 10 Rh by 0.01 Å outwards; 2 Ni by 0.02 Å outwards.", "A learned potential (PET-OMat) gave DFT its first guess, and found no other low minimum by pushing the atoms around this vacancy."]}, "run_times": {"this_property": ["The learned potential PET-OMat, relaxations of a supercell with a vacancy (63 atoms, 1 defect position): 31 s on 16 vCPUs (AMD EPYC).", "r²SCAN relaxation in a fixed cell, 2 runs (3×3×3 k-mesh, spin-polarised, 4 steps): 1.7 min (63 atoms) and 2.0 min (64 atoms) on 16 vCPUs (Intel Xeon).", "r²SCAN single point, 3 runs (spin-polarised): from 24 s (8 atoms, 1,536 k-points) to 7.4 min (63 atoms, 192 k-points) on 16 vCPUs (Intel Xeon), summing to 9.5 min.", "r²SCAN single point (8 atoms, 6×6×6 k-mesh, spin-polarised): 17 s on 4 vCPUs (Intel Xeon).", "Together these used 3.7 vCPU-hours.", "Its runs, timed or not, include those on the perfect crystal, but not any shared ones behind its element's energy."]}}